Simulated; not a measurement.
{"formula": "SrAl2Se4", "space_group": "Cccm", "property": "electronic permittivity and Born charges", "method": {"name": "HSE06 perturbation theory, with the ions held, on the structure from r²SCAN+rVV10", "program": "dft", "known_error": "In our tests of HSE06 on 19 crystals without moments, the electronic permittivity was typically 2% from the measured one, and at worst 35% too low."}, "notes": ["The indices and the reflectance, at normal incidence, hold well below the gap and above the vibrations, and the polarisability is by Clausius and Mossotti's relation. A single permittivity is a mean over directions, and the single index and the reflectance follow from the mean electronic permittivity. The principal indices are listed lowest first, and the birefringence is their spread.", "Tensors have x along a and y in the plane of a and b, and a Born tensor is that of the atom at its site's listed position, with a row for each direction of the field. An element's sites are numbered in the structure's order.", "The structure's stability wasn't tested in HSE06.", "The remaining notes are on the crystal's structure and ground state.", "The gap in r²SCAN+rVV10 is typically 20 to 30% too narrow, by our tests."], "structure": {"cell": {"a": 6.202, "b": 10.926, "c": 10.961}, "sites": [["Sr", "4a", 0, 0, 0.25], ["Al", "8l", 0.001, 0.2591, 0], ["Se", "8k", 0.25, 0.25, 0.1671], ["Se", "8l", 0.2365, 0.9167, 0]], "relaxed_in": "r²SCAN+rVV10", "starting_structure": "a calculated one from the Materials Project"}, "values": {"electronic_permittivity": 4.95, "refractive_index": 2.23, "principal_refractive_indices": [2.172, 2.172, 2.327], "birefringence": 0.155, "reflectance_below_the_gap": 0.144, "electronic_polarisability_Å3_per_formula_unit": 25.2, "electronic_permittivity_tensor": [[5.42, 0, 0], [0, 4.72, 0], [0, 0, 4.72]], "born_charges_e": [{"site": "Sr", "mean": 2.58, "tensor": [[1.95, 0, 0], [0, 2.89, 0], [0, 0, 2.91]]}, {"site": "Al", "mean": 2.41, "tensor": [[3.26, -0.25, 0], [0, 1.99, 0], [0, 0, 1.96]]}, {"site": "Se1", "mean": -1.85, "tensor": [[-2.12, -0.32, 0], [-0.31, -1.46, 0], [0, 0, -1.95]]}, {"site": "Se2", "mean": -1.85, "tensor": [[-2.11, 0.23, 0], [0.22, -1.97, 0], [0, 0, -1.47]]}]}, "ground_state": {"method": "r²SCAN+rVV10", "program": "dft", "energy_above_hull_meV_per_atom": 0, "magnetic_order": "none"}, "notes_on_the_results": {"notes": ["The field's k-mesh was a little too coarse. So the response is corrected by two thirds of the change that r²SCAN shows from that mesh to a converged one, since HSE06's electronic permittivity changed by about that share in our tests. Uncorrected, its mean is 4.87."]}, "run_times": {"this_property": ["HSE06 single point (14 atoms, 12 k-points): 31 s on 16 vCPUs (AMD EPYC).", "HSE06 DFPT permittivity and Born charges with their ground state (14 atoms, 12 k-points): 9.7 min on 16 vCPUs (AMD EPYC).", "r²SCAN DFPT permittivity and Born charges with their ground state (14 atoms, 12 k-points): 3.6 min on 4 vCPUs (Intel Xeon).", "r²SCAN DFPT permittivity and Born charges with their ground state (14 atoms, 32 k-points, 256-point k-mesh for the field's response in a reduced basis): 3.6 min on 16 vCPUs (AMD EPYC).", "Together these used 3.9 vCPU-hours."]}}